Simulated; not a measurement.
{"formula": "SnGe7", "space_group": "P-43m", "property": "Raman spectrum", "method": {"name": "harmonic modes at Γ, from force constants by perturbation theory in r²SCAN", "program": "The DFT code, with our own scripts for the modes and their symmetries", "known_error": "In our tests on 8 metals, half of 23 measured Raman lines were met within 2.1%, but three were 13 to 15% off."}, "notes": ["Only a few kinds of bond are examined in naming a mode's motion, so it may also stretch others.", "The lines' areas aren't calculated.", "The k-points can move a metal's low modes far: in our tests a denser mesh raised one by half in one metal, and made a large imaginary one real in another.", "The values leave out spin–orbit coupling.", "The remaining notes are on the crystal's structure and ground state.", "r²SCAN puts grey tin, the reference for Sn, about 0.1 eV per atom too far below white tin, the metal (against the real difference in Mehl et al., arXiv:2010.07168). So a metal's formation energy can be about 0.1 eV too high for each Sn atom, as our fit to measured intermetallics also finds, with a wide scatter. That changes its energy above the hull only where elemental Sn is a competing phase."], "caution": "Some of these results are doubtful; see the notes after them.", "values": {"lines_allowed_by_symmetry": 6, "strongest_line_cm-1": null, "strongest_line_percent_of_area": null, "strongest_line_efficiency_1e-9_per_cm_per_sr": null, "total_efficiency_1e-9_per_cm_per_sr": null, "lines": [{"frequency_cm-1": 70, "symmetry": "T2", "kinetic_energy_and_motion": "Ge 65%, Sn 35%"}, {"frequency_cm-1": 217, "symmetry": "T2", "kinetic_energy_and_motion": "Ge 71%, Sn 29%"}, {"frequency_cm-1": 221, "symmetry": "E", "kinetic_energy_and_motion": "Ge 100%"}, {"frequency_cm-1": 238, "symmetry": "A1", "kinetic_energy_and_motion": "Ge 100%; stretches Sn–Ge"}, {"frequency_cm-1": 252, "symmetry": "T2", "kinetic_energy_and_motion": "Ge 86%; stretches Ge–Ge and Sn–Ge"}, {"frequency_cm-1": 276, "symmetry": "T2", "kinetic_energy_and_motion": "Ge 96%; stretches Ge–Ge"}], "optical_modes_by_where_symmetry_allows_them": {"Raman": "A1 + E", "Raman and infrared": "4T2", "neither Raman nor infrared": "2T1"}}, "structure": {"cell": {"a": 5.795}, "sites": [["Sn", "1a", 0, 0, 0], ["Ge", "3c", 0, 0.5, 0.5], ["Ge", "4e", 0.2584, 0.2584, 0.2584]], "relaxed_in": "r²SCAN", "starting_structure": "an ordered model of a disordered alloy, made by putting other elements into a structure from the Materials Project or the Crystallography Open Database and relaxing it with the learned potential PET-OMat"}, "ground_state": {"method": "r²SCAN", "program": "dft", "energy_above_hull_meV_per_atom": 35, "magnetic_order": "none"}, "notes_on_the_results": {"notes": ["In r²SCAN the crystal has no gap, so any laser would be in resonance.", "A separate calculation of its harmonic spectrum, by frozen waves, found no imaginary mode at its own wavevectors.", "The remaining notes are on the crystal's structure and ground state.", "The ground state's bands, in r²SCAN, touch or overlap only slightly, and that functional can close a real gap."]}, "run_times": {"this_property": ["r²SCAN DFPT Γ-point phonons with their ground state (8 atoms, 500 k-points): 4.8 min on 16 vCPUs (AMD EPYC)."]}}